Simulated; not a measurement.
{"subject": "Segregation of Al in place of Si to the coincidence interface of tetragonal MoSi2(110) with Ru(0001)", "series": ["Guests in place of Si at the coincidence interface of tetragonal MoSi2(110) with Ru(0001), in which the guest changes", "Al in place of Si at the interfaces of MoSi2 (C11b), in which the other material or the faces that meet changes"], "method": "Plane-wave PAW r²SCAN, at a cutoff of 450 eV, with no spin–orbit coupling, zero-point energy or entropy. The periodic cell has 202 sites and one guest for every 1.24 nm² of the interface, 11.9 Å from its images. Its size is fixed, and its second interface, whose atoms are held, is 13.5 Å away across the MoSi2. The learned potential PET-MAD proposed forms at the interface from 116 starts. r²SCAN relaxed 13 of those forms, mostly the likeliest to be lowest. The perfect crystal, in a cell of 81 sites, was searched likewise. Throughout, the perfect crystal included, the guest replaces one Si atom. It may prefer another sort of site, which isn't compared here. A guest beside a vacancy wasn't tried, and a large one may lie lower there. Nor was it tried on the sites of the Ru or inside that, where it may lie lower. Relaxations ran to 0.015 eV/Å, looser than the program's default, on 4 k-points with a Gaussian smearing of 0.25 eV. Each energy is a single point on 21 k-points, at a smearing of 0.15 eV, with a search for lower electronic states, extrapolated to no smearing. In those the program solves a few k-points and interpolates to the rest, which isn't its default, and the search's trials take a coarser mesh. The other cells' meshes are about as dense. The other methods are such single points on r²SCAN's lowest structures, scaled to their own volume of MoSi2: PBEsol (360 eV, lengths × 0.9978) and RPBE (360 eV, lengths × 1.0101). Neighbours are an element's atoms up to 1.25 times as far as its nearest. A segregation energy is a form's energy less that of the guest's lowest form in the perfect crystal, so a negative one means that the interface binds it. The perfect crystal's lowest form was also relaxed in r²SCAN in a cell of 432 sites. That changes its lowest energy by -0.05 eV in r²SCAN, -0.03 eV in PBEsol and -0.03 eV in RPBE, and the segregation energies count from there. Whether the guest would dissolve or precipitate isn't tested.", "known_errors": "In our tests on 6 cases at interfaces, twice the area moved the lowest segregation energy by 0.04 eV on average (8% of the mean size, and at most 0.11 eV), and the change in the work of separation by 0.07 eV on average (8% of the mean size, and at most 0.18 eV). Harder searches on other potentials found a form over 0.05 eV lower, in the bulk or at the interface, in none of 20 random cases, and on the faces in 4 of 20. None of those tests had a compound wire or SiO2. In MoSi2 and WSi2 a defect's energy can converge slowly with the cell's size. So a weak binding's sign may differ at a lower coverage. ", "lab_check": "Too few measurements could be compared to pass or fail our segregation energies at interfaces. Against the only one, a loosely measured enthalpy at Al's interface with Al₂O₃, r²SCAN bound the guest too weakly, by 57% of the measured size.", "clean_interface": {"method": "r²SCAN", "surface_cells_of_wire_and_partner": [7, 19], "angle_between_their_shortest_lattice_vectors_deg": 4.2, "wire_strain_percent": 0, "partner_principal_strains_percent": [1.6, 1.3], "wire_thickness_A": 13.5, "partner_thickness_A": 8.6, "wire_atoms_in_a_full_layer": 21, "wire_atoms_added_at_the_interface": 0, "wires_outer_layers": [{"atoms": 21, "spacing_from_the_partners_first_layer_A": 2.22}], "pairs_across_the_interface": {"Mo-Ru": {"shortest_A": 2.49, "within_3.6_A": {"pairs_per_nm2": 21.8, "mean_A": 2.98}}, "Si-Ru": {"shortest_A": 2.32, "within_3.08_A": {"pairs_per_nm2": 26.6, "mean_A": 2.64}}}, "work_of_separation_J_m2": 4.24, "work_of_parting_one_layer_within_the_wire_J_m2": 3.73, "found_by": "learned potentials' searches over translations and the number of the wire's formula units, with the lowest forms relaxed in r²SCAN. The orientation and termination were chosen, and the interface was kept sharp."}, "in_the_perfect_crystal": [{"form": "in place of Si", "r²SCAN": {"site_without_the_guest": {"neighbours": "9 Si at a mean 2.88 Å and 5 Mo at a mean 2.60 Å", "Voronoi_volume_A3": 13.4}, "guest_to_neighbours_A": {"Si": [2.58, 2.62, 2.62, 2.62, 2.62, 3.18, 3.18, 3.18, 3.18], "Mo": [2.64, 2.66, 2.66, 2.66, 2.66]}, "guest_Voronoi_volume_A3": 13.6, "largest_move_of_the_host_A": 0.04, "guest_Bader_charge_e": 1.96}}], "at_the_interface": [{"form": "in place of Si, 1.0 Å from the plane", "such_places_per_nm2": 0.81, "r²SCAN": {"site_without_the_guest": {"neighbours": "3 Ru at a mean 2.71 Å, 4 Si at a mean 2.60 Å and 4 Mo at a mean 2.65 Å", "Voronoi_volume_A3": 13.3}, "guest_to_neighbours_A": {"Si": [2.51, 2.57, 2.62, 2.7], "Ru": [2.53, 2.65, 3.02], "Mo": [2.62, 2.67, 2.73, 2.74]}, "guest_Voronoi_volume_A3": 13.7, "largest_move_of_the_host_A": 0.06, "guest_Bader_charge_e": 2.0, "segregation_energy_eV": -0.1}}, {"form": "in place of Si, 1.0 Å from the plane", "such_places_per_nm2": 0.81, "r²SCAN": {"site_without_the_guest": {"neighbours": "2 Ru at a mean 2.57 Å, 4 Si at a mean 2.62 Å and 4 Mo at a mean 2.64 Å", "Voronoi_volume_A3": 13.5}, "guest_to_neighbours_A": {"Ru": [2.53, 2.69, 3.08], "Si": [2.54, 2.6, 2.64, 2.67], "Mo": [2.62, 2.67, 2.72, 2.74]}, "guest_Voronoi_volume_A3": 13.8, "largest_move_of_the_host_A": 0.08, "guest_Bader_charge_e": 2.0, "segregation_energy_eV": -0.08}}, {"form": "in place of Si, 1.1 Å from the plane", "such_places_per_nm2": 0.81, "r²SCAN": {"site_without_the_guest": {"neighbours": "3 Ru at a mean 2.66 Å, 4 Mo at a mean 2.62 Å and 6 Si at a mean 2.83 Å", "Voronoi_volume_A3": 13.3}, "guest_to_neighbours_A": {"Ru": [2.48, 2.76, 2.79], "Si": [2.6, 2.61, 2.64, 2.7, 3.17, 3.21], "Mo": [2.6, 2.67, 2.71, 2.73]}, "guest_Voronoi_volume_A3": 13.6, "largest_move_of_the_host_A": 0.08, "guest_Bader_charge_e": 1.96, "segregation_energy_eV": -0.05}}, {"form": "in place of Si, 1.0 Å from the plane", "such_places_per_nm2": 0.81, "r²SCAN": {"site_without_the_guest": {"neighbours": "2 Ru at a mean 2.57 Å, 4 Si at a mean 2.60 Å and 4 Mo at a mean 2.65 Å", "Voronoi_volume_A3": 13.4}, "guest_to_neighbours_A": {"Ru": [2.5, 2.69, 3.03], "Si": [2.54, 2.56, 2.63, 2.67], "Mo": [2.62, 2.7, 2.73, 2.74]}, "guest_Voronoi_volume_A3": 13.7, "largest_move_of_the_host_A": 0.08, "guest_Bader_charge_e": 2.01, "segregation_energy_eV": -0.04}}, {"form": "in place of Si, 1.0 Å from the plane (the roomiest site)", "such_places_per_nm2": 0.81, "r²SCAN": {"site_without_the_guest": {"neighbours": "3 Ru at a mean 2.71 Å, 4 Si at a mean 2.63 Å and 4 Mo at a mean 2.66 Å", "Voronoi_volume_A3": 13.6}, "guest_to_neighbours_A": {"Ru": [2.5, 2.74, 2.95], "Si": [2.54, 2.58, 2.64, 2.7], "Mo": [2.67, 2.68, 2.7, 2.77]}, "guest_Voronoi_volume_A3": 13.8, "largest_move_of_the_host_A": 0.06, "guest_Bader_charge_e": 1.99, "segregation_energy_eV": -0.03}}, {"form": "in place of Si, 1.0 Å from the plane", "such_places_per_nm2": 0.81, "r²SCAN": {"site_without_the_guest": {"neighbours": "3 Ru at a mean 2.72 Å, 4 Si at a mean 2.60 Å and 4 Mo at a mean 2.65 Å", "Voronoi_volume_A3": 13.4}, "guest_to_neighbours_A": {"Ru": [2.49, 2.76, 2.96], "Si": [2.51, 2.56, 2.58, 2.73], "Mo": [2.66, 2.67, 2.69, 2.74]}, "guest_Voronoi_volume_A3": 13.7, "largest_move_of_the_host_A": 0.07, "guest_Bader_charge_e": 1.97, "segregation_energy_eV": -0.01}}, {"form": "in place of Si, 1.0 Å from the plane (the tightest site)", "such_places_per_nm2": 0.81, "r²SCAN": {"site_without_the_guest": {"neighbours": "3 Ru at a mean 2.55 Å, 4 Mo at a mean 2.61 Å and 6 Si at a mean 2.88 Å", "Voronoi_volume_A3": 13.1}, "guest_to_neighbours_A": {"Ru": [2.61, 2.61, 2.63], "Mo": [2.63, 2.64, 2.64, 2.71], "Si": [2.64, 2.64, 2.69, 2.72, 3.2, 3.23]}, "guest_Voronoi_volume_A3": 13.5, "largest_move_of_the_host_A": 0.06, "guest_Bader_charge_e": 1.97, "segregation_energy_eV": 0.03}}], "lowest_form": {"segregation_energy_eV": {"r²SCAN": -0.1, "PBEsol": -0.12, "RPBE": -0.11}, "agreement": "The methods agree on the sign. In r²SCAN, PBEsol and RPBE the interface binds the guest. They span 0.02 eV, or 17% of the largest."}, "cohesion": {"method": "The cell is parted between its two materials by 13 Å of vacuum, with a dipole correction, and relaxed. The change in the work of separation is the guest's energy on the faces less that in its lowest form at the interface (Rice and Wang's measure), so a positive one strengthens it and a negative one embrittles it. This is ideal brittle parting, with no plasticity, and it matters only as far as the guest gathers there. r²SCAN relaxed 4 of the potential's forms on the faces. The two materials stay joined at the cell's second interface.", "lab_check": "This sort missed its lab check, of the sign of a guest's effect on adhesion. With the guest in the lowest form that counted on either face, r²SCAN (in some cases r²SCAN+rVV10) had the right sign in 12 of 13 cases where it lowers a measured adhesion, and in 6 of 11 where it raises one (3 of 11 before we found values on oxides' faces unsound, and stopped counting them). With the guest kept on the wire's face those were 9 of 13 and 9 of 11. Most of the measurements are loose, and a bare face can be far more reactive than a real one.", "with_the_guest_on_the_face_of_the_wire": {"form": "in place of Si, in the outermost plane of the face of MoSi2", "r²SCAN": {"site_without_the_guest": {"neighbours": "4 Si at a mean 2.61 Å and 4 Mo at a mean 2.61 Å"}, "guest_to_neighbours_A": {"Si": [2.54, 2.62, 2.62, 2.69], "Mo": [2.69, 2.7, 2.7, 2.74]}, "largest_move_of_the_host_A": 0.09, "guest_Bader_charge_e": 1.76, "change_in_work_function_eV": -0.03, "segregation_energy_eV": -0.26}, "change_in_work_of_separation_eV_per_guest": {"r²SCAN": -0.17, "PBEsol": -0.15, "RPBE": -0.14}, "at_this_coverage": {"r²SCAN": {"J_m2": -0.02, "percent_of_the_clean_work": -0.5}}, "agreement": "The methods agree on the sign. In r²SCAN, PBEsol and RPBE it lowers the work of separation of the interface. They span 0.03 eV, or 18% of the largest."}, "with_the_guest_on_the_face_of_the_other_material": {"form": "1.8 Å beyond the outermost plane of the face of Ru, with one Si site left empty on the other face", "r²SCAN": {"site_without_the_guest": {"neighbours": "4 Si at a mean 2.61 Å and 4 Mo at a mean 2.61 Å"}, "guest_to_neighbours_A": {"Ru": [2.46, 2.46, 2.47]}, "largest_move_of_the_host_A": 0.11, "guest_Bader_charge_e": 1.13, "change_in_work_function_eV": -0.2, "segregation_energy_eV": 0.42}, "change_in_work_of_separation_eV_per_guest": {"r²SCAN": 0.52, "PBEsol": 0.68, "RPBE": 0.56}, "at_this_coverage": {"r²SCAN": {"J_m2": 0.07, "percent_of_the_clean_work": 1.6}}, "agreement": "The methods agree on the sign. In r²SCAN, PBEsol and RPBE it raises the work of this parting, which isn't the easiest. They span 0.16 eV, or 24% of the largest."}, "notes_on_the_results": {"doubts": ["The clean MoSi2 parts more easily within itself, so this isn't where the joint would break, and its own atoms may also gain by staying on the other face."]}}, "structure": {"about": "The lowest form at the interface, relaxed in r²SCAN, in Å, from the guest outwards. The interface is normal to z.", "cell": [[11.283, 3.918, 0.0], [2.226, 11.755, 0.0], [-0.141, 0.486, 22.089]], "atoms": "Al 0.00 0.00 0.00; Si 2.16 1.28 0.04; Ru -1.28 -0.12 2.18; Si -2.27 1.21 -0.07; Mo 2.26 -1.32 -0.16; Si 0.02 -2.61 -0.29; Ru 1.49 -0.30 2.17; Mo -2.31 -1.32 -0.15; Si -1.16 -0.65 -2.35; Mo 1.10 0.68 -2.41; Mo -0.03 2.74 -0.12; Ru 0.32 2.02 2.22; Si -1.15 1.97 -2.32; Si 1.13 -1.92 -2.40; Ru -0.11 -2.60 2.11; Ru -2.43 2.34 2.03; Si 3.35 -0.65 -2.38; Si 1.07 3.28 -2.37; Mo -3.41 0.66 -2.37; Mo -1.17 -3.27 -2.38; Ru 3.08 1.95 2.19; Ru -2.83 -2.43 2.20; Ru 0.03 -1.03 4.22; Si 4.45 0.10 -0.19; Ru -3.95 0.09 2.07; Ru 2.67 -2.86 2.13; Si 2.29 3.84 -0.19; Si -2.31 -3.88 -0.01; Si 2.25 -3.95 0.00; Si -2.29 3.93 -0.01; Si 3.34 1.97 -2.37; Si -3.41 -1.95 -2.36; Si -4.62 -0.03 -0.19; Si -0.02 0.02 -4.63; Ru -1.16 1.46 4.25; Ru 4.21 -0.62 2.04; Ru 1.60 1.23 4.31; Si 4.40 -2.55 -0.11; Ru -2.69 -0.82 4.25; Mo 4.46 2.60 -0.19; Ru -0.96 4.66 2.04; Mo -0.02 -5.18 -0.14; Ru 1.74 4.46 1.99; Mo -4.50 2.58 -0.13; Ru 2.78 -1.25 4.25; Si -4.53 -2.66 0.03; Si 1.11 -4.56 -2.36; Mo 3.37 -3.27 -2.38; Si -3.42 3.27 -2.34; Si -0.01 5.28 -0.08; Si 2.21 1.31 -4.63; Mo -1.18 4.59 -2.37; Mo 2.23 -1.30 -4.64; Si -0.04 -2.61 -4.63; Mo -0.04 2.63 -4.63; Mo -2.29 -1.30 -4.63; Si -2.30 1.31 -4.62; Ru -1.49 -3.31 4.22; Ru -1.65 -4.87 2.13; Ru 1.23 -3.48 4.22; Ru 0.37 3.70 4.21; Ru -3.88 1.65 4.22; Ru 4.33 0.98 4.21; Mo 3.35 4.60 -2.38; Si -3.43 -4.57 -2.33; Ru -2.35 3.92 4.22; Ru 3.08 3.55 4.22; Ru -5.58 -2.16 2.16; Si -1.14 -5.86 -2.36; Si 4.50 0.02 -4.63; Si 2.25 -3.91 -4.63; Si 2.23 3.94 -4.62; Ru -1.27 -0.14 6.35; Si -2.27 -3.90 -4.64; Si -4.53 0.02 -4.63; Si -2.29 3.93 -4.62; Ru 4.52 4.14 2.16; Ru 1.45 -0.38 6.34; Ru -4.30 -4.59 2.26; Ru 0.26 2.13 6.35; Ru -4.24 -3.06 4.32; Ru -0.07 -2.60 6.36; Ru -5.39 -0.61 4.23; Ru 3.99 -3.68 4.23; Si 5.58 3.26 -2.40; Si 4.48 5.28 0.02; Si 4.48 -2.61 -4.62; Mo -5.66 -3.26 -2.39; Mo 4.48 2.62 -4.64; Mo -4.58 -5.26 -0.13; Mo -0.02 -5.21 -4.64; Si -0.06 5.23 -4.62; Si -4.55 -2.61 -4.64; Mo -4.55 2.62 -4.63; Mo 1.09 0.67 -6.89; Si -1.17 -0.65 -6.90; Ru -2.45 2.33 6.32; Ru 3.04 1.95 6.25; Si 1.11 -1.94 -6.90; Si -1.16 1.98 -6.89; Ru -2.79 -2.38 6.33; Ru 2.66 -2.82 6.33; Ru -3.99 0.07 6.35; Ru 1.94 5.97 4.25; Ru 4.20 -0.57 6.35; Ru -3.05 -5.60 4.24; Si 3.35 -0.64 -6.90; Si 1.07 3.27 -6.89; Mo -1.15 -3.25 -6.89; Mo -3.42 0.66 -6.89; Ru 3.39 6.65 2.17; Ru -0.93 4.60 6.32; Ru 1.77 4.39 6.34; Si 3.36 1.97 -6.89; Si -3.40 -1.94 -6.90; Ru -1.61 -4.91 6.25; Si 4.46 5.23 -4.63; Mo -4.54 -5.21 -4.64; Mo 3.36 -3.25 -6.88; Si 1.10 -4.57 -6.89; Mo -1.17 4.58 -6.89; Si -3.44 3.27 -6.89; Si 5.62 5.89 -2.34; Si -5.66 -5.87 -2.37; Ru 4.62 5.75 4.32; Ru 1.66 1.23 8.30; Ru 0.07 -0.93 8.60; Ru -5.56 -2.19 6.32; Ru -1.20 1.44 8.56; Ru 4.58 4.15 6.35; Mo 3.35 4.58 -6.89; Si -3.41 -4.56 -6.89; Ru -5.77 -5.38 4.21; Ru 2.76 -1.19 8.45; Ru -2.66 -0.88 8.53; Ru -4.35 -4.67 6.35; Ru -1.54 -3.39 8.31; Ru 6.01 6.47 2.26; Si -1.14 -5.86 -6.89; Si -0.04 0.02 -9.18; Ru 0.32 3.69 8.50; Ru 1.23 -3.43 8.55; Ru -3.94 1.73 8.32; Ru -5.91 -7.04 1.96; Si 5.59 3.27 -6.90; Ru 4.27 1.05 8.39; Mo -5.67 -3.26 -6.89; Mo 2.22 -1.28 -9.16; Si -0.02 -2.60 -9.16; Mo -0.05 2.63 -9.15; Mo -2.28 -1.30 -9.16; Si 2.20 1.32 -9.18; Si -2.31 1.31 -9.18; Ru -2.37 3.90 8.43; Ru 3.14 3.56 8.41; Ru 3.34 6.73 6.36; Ru -4.19 -3.10 8.43; Ru 3.99 -3.76 8.41; Ru -5.35 -0.69 8.59; Si 2.23 3.94 -9.13; Si 2.25 -3.91 -9.14; Si 4.49 0.02 -9.17; Si -4.53 0.01 -9.15; Si -2.31 3.93 -9.15; Si -2.26 -3.89 -9.19; Si 4.47 -2.61 -9.11; Ru 1.96 5.94 8.41; Ru -3.01 -5.55 8.38; Mo 4.48 2.61 -9.15; Mo -0.02 -5.21 -9.14; Mo -4.55 2.62 -9.14; Si -0.05 5.24 -9.16; Si -4.55 -2.61 -9.16; Si -1.32 -0.15 10.58; Si -5.65 -5.86 -6.89; Si 5.61 5.89 -6.89; Mo 0.90 1.19 10.70; Si 1.06 -1.52 10.66; Ru 6.07 6.48 6.26; Si -1.34 2.56 10.66; Si 3.21 -0.12 10.58; Ru -5.87 -6.94 6.35; Mo -1.25 -2.73 10.69; Ru 4.58 5.75 8.38; Si 3.20 2.41 10.54; Mo -3.56 1.10 10.70; Si -3.59 -1.50 10.64; Si 1.01 3.79 10.76; Mo -4.52 -5.21 -9.14; Si 4.48 5.23 -9.16; Ru -5.74 -5.35 8.45; Mo 3.23 -2.77 10.74; Si 1.01 -4.18 10.76; Si -3.61 3.76 10.56; Si -3.52 -4.10 10.57; Si -1.31 -5.33 10.54; Mo -1.33 5.08 10.72; Mo 3.21 5.08 10.76; Mo -5.81 -2.80 10.71; Si 5.39 3.86 10.76; Si -5.84 -5.39 10.86; Si 5.51 6.40 10.53"}, "run_times": ["relaxations with the learned potential PET-MAD, which propose the guest's sites, 3 runs (81 to 202 atoms): 56 to 484 s each on 16 vCPUs (AMD EPYC, Intel Xeon).", "r²SCAN relaxation, 3 runs (81 atoms): 33 to 80 s each on 8 vCPUs (AMD EPYC).", "r²SCAN single point, with a search for lower electronic states, in the DFT code, 4 runs (81 atoms): 231 to 308 s each on 8 vCPUs (AMD EPYC).", "PBEsol stresses of the perfect crystal, for its lattice, in the DFT code (3 atoms): 20 s on 16 vCPUs (AMD EPYC).", "PBEsol single point, with a search for lower electronic states, in the DFT code, 4 runs (81 atoms): 78 to 150 s each on 8 vCPUs (AMD EPYC, AMD EPYC 9755).", "RPBE stresses of the perfect crystal, for its lattice, in the DFT code (3 atoms): 19 s on 16 vCPUs (AMD EPYC).", "RPBE single point, with a search for lower electronic states, in the DFT code, 4 runs (81 atoms): 91 to 128 s each on 8 vCPUs (AMD EPYC, AMD EPYC 9755).", "r²SCAN relaxation, 14 runs (202 atoms): 174 to 433 s each on 16 vCPUs (AMD EPYC, AMD EPYC 9755, Intel Xeon, Intel Xeon 6975P-C).", "r²SCAN relaxation, 7 runs (202 to 432 atoms): 14 to 22 s each on one H100.", "r²SCAN single point, with a search for lower electronic states, in the DFT code, 2 runs (202 atoms): 53 to 83 s each on one H200.", "r²SCAN single point, with a search for lower electronic states, in the DFT code, 11 runs (202 to 432 atoms): 46 to 88 s each on one H100.", "PBEsol single point, with a search for lower electronic states, in the DFT code, 5 runs (202 to 432 atoms): 23 to 37 s each on one H100.", "PBEsol single point, with a search for lower electronic states, in the DFT code, 2 runs (202 atoms): 26 to 37 s each on one H200.", "RPBE single point, with a search for lower electronic states, in the DFT code, 5 runs (202 to 432 atoms): 27 to 41 s each on one H100.", "RPBE single point, with a search for lower electronic states, in the DFT code, 2 runs (202 atoms): 26 to 37 s each on one H200.", "r²SCAN relaxation (202 atoms): 16 s on one H200.", "rev-vdW-DF2 stresses of the perfect crystal, for its lattice, in the DFT code (3 atoms): 36 s on 16 vCPUs (Intel Xeon).", "rev-vdW-DF2 single point, with a search for lower electronic states, in the DFT code, 2 runs (81 atoms): 112 to 135 s each on 8 vCPUs (AMD EPYC).", "rev-vdW-DF2 single point, with a search for lower electronic states, in the DFT code, 2 runs (432 atoms): 21 to 34 s each on one H100."]}